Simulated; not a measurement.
{"formula": "Co4Pt5", "space_group": "I4/mmm", "property": "phonon spectrum", "method": {"name": "harmonic phonons by finite displacements in r²SCAN", "program": "The DFT code for the forces and phonopy 4.13 for the interpolation, with our own scripts for the force constants and sums"}, "notes": ["The force constants are from frozen waves at 8 distinct wavevectors, on a superlattice that is at least 15 Å across.", "The electrons are smeared by 0.15 eV, which weakens any anomaly that comes from the Fermi surface.", "The zone's boundary is listed only where a wave doubles the cell.", "The k-points can move a metal's low modes far: in our tests a denser mesh raised one by half in one metal, and made a large imaginary one real in another.", "The dispersion's lines are in the reciprocal axes of the conventional cell, and run from Γ up to the wave that doubles the primitive cell. A point with * is interpolated, which is least sure for the lowest branches, and can make a real mode imaginary.", "r²SCAN can invent an imaginary mode in a magnetic metal: in our test it gave a stable ferromagnet (hcp Co) a large one, in two programs.", "A negative frequency is an imaginary one.", "Wavevectors q are in the reciprocal axes of the conventional cell. After ≡ comes the shortest equivalent one.", "The values leave out spin–orbit coupling.", "The remaining notes are on the crystal's structure and ground state.", "r²SCAN puts the magnetic metals Cr, Fe and Co too low in energy beside many of their compounds, so one that has been made can seem unstable, most of all where that element is among its competing phases.", "r²SCAN can give a metal moments that are too large, or that the real one lacks, and can choose the wrong order."], "caution": "Some of these results are doubtful; see the notes after them.", "values": {"has_imaginary_modes": null, "most_imaginary_frequency_cm-1": null, "most_imaginary_at": null, "highest_frequency_cm-1": null, "optical_frequencies_at_gamma_cm-1": null, "frequencies_at_zone_boundary_cm-1": null, "dispersion_cm-1": null, "density_of_states": null, "mean_frequency_cm-1": null, "zero_point_energy_meV_per_atom": null, "vibrational_entropy_J_per_K_mol_atoms": null, "isochoric_heat_capacity_J_per_K_mol_atoms": null}, "structure": {"cell": {"a": 8.137, "c": 3.7}, "sites": [["Co", "8h", 0.3247, 0.3247, 0], ["Pt", "2a", 0, 0, 0], ["Pt", "8i", 0.3235, 0, 0]], "relaxed_in": "r²SCAN", "starting_structure": "a calculated one from the Alexandria database"}, "ground_state": {"method": "r²SCAN", "program": "dft", "energy_above_hull_meV_per_atom": 38, "magnetic_order": "ferromagnetic"}, "notes_on_the_results": {"notes": ["Harmonic force constants are symmetric, but those from this crystal's frozen waves depart from that by up to 0.77 eV/Å², where under 0.01 is usual. So the waves' forces are unsound, perhaps because the electrons didn't keep one state as the atoms moved, and they don't show whether the crystal would distort. None of the spectrum's numbers counts as a value.", "The imaginary modes weren't calculated again with more k-points, although too few can make one where the bands are steep.", "There are imaginary modes at 1 of the 8 wavevectors that were calculated. The lowest calculated mode is 208i cm⁻¹ at the zone-boundary point q = (0, 0, 1) ≡ (1, 0, 0). It has 85% of its kinetic energy on Co and 15% on Pt, and moves the atoms mostly perpendicular to c. Co moves furthest.", "The sums over the modes don't count as values, since they need every mode to be real. With every imaginary mode, which is 0.3% of all, taken as a real one of the same size, the sums over the zone give a mean frequency of 149 cm⁻¹, a zero-point energy of 27.7 meV per atom, and at 298 K an entropy of 35.8 and a heat capacity of 23.8 J/(K·mol of atoms).", "The forces are those of its calculated ferromagnetic order at 0 K."], "on_the_method": {"known_error": "This calculation's forces are unsound, so the errors that the method had in our tests don't apply to it."}}, "run_times": {"this_property": ["r²SCAN single point (9 atoms, 648 k-points, spin-polarised): 42 s on 4 vCPUs (AMD EPYC).", "r²SCAN single point, 29 runs (spin-polarised): from 94 s (9 atoms, 648 k-points) to 13 min (27 atoms, 6×6×6 k-mesh) on 16 vCPUs, summing to 2.2 h.", "r²SCAN single point, 15 runs (54 atoms, 108 k-points, spin-polarised): 8.4 to 25 min each on 32 vCPUs, summing to 3.4 h.", "phonopy, phonon spectrum and thermal properties from given force constants (9 atoms): 2 s on 4 vCPUs (Intel Xeon).", "phonopy, phonon density of states from given force constants (9 atoms): 2 s on 4 vCPUs (Intel Xeon).", "phonopy, phonon dispersion from given force constants (9 atoms): 1 s on 4 vCPUs (Intel Xeon).", "Together these used 142 vCPU-hours."]}}